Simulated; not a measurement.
{"formula": "Cr3O8", "space_group": "Pnnm", "property": "effective masses", "method": {"name": "r²SCAN+U without spin–orbit coupling or phonons, as the bare bands' conductivity masses, averaged over each edge's carriers at 300 K", "program": "The DFT code and BoltzTraP2 26.3.1"}, "notes": ["A carrier's mass is the harmonic mean over directions.", "The distance to the next band is the least at one k-point, among the states within 0.1 eV of the edge.", "A density-of-states mass is that of one band with both spins which would hold as many carriers.", "The moments are held in their order, which a real crystal may have lost at 300 K. Another order, even of nearly the same energy, can halve or double a heavy mass.", "These masses can depend strongly on the U, and with the same U two codes differed by a quarter in one of our tests. Real carriers in such a crystal may hop as small polarons, which are left out.", "Coordinates of k are in the reciprocal axes of the conventional cell.", "The remaining notes are on the crystal's structure and ground state.", "r²SCAN+U can choose the wrong magnetic order, or give one to a crystal that really has none."], "caution": "Some of these results are doubtful; see the notes after them.", "structure": {"cell": {"a": 7.147, "b": 7.988, "c": 5.355}, "sites": [["Cr", "2a", 0, 0, 0], ["Cr", "4g", 0.3042, 0.3195, 0], ["O", "4g", 0.0971, 0.2259, 0], ["O", "4g", 0.4636, 0.1876, 0], ["O", "8h", 0.1743, 0.943, 0.246]], "relaxed_in": "r²SCAN+U (U = 1 eV on Cr)", "starting_structure": "a calculated one from the Alexandria database"}, "values": {"electron_mass_mₑ": 3.5, "electron_masses_by_direction_mₑ": {"along c": 1.4, "along b": 14, "along a": 17}, "electron_density_of_states_mass_mₑ": 5.4, "effective_density_of_conduction_states_at_300_K_per_cm3": 3.2e+20, "conduction_bottom_at": "near k = (0.34, 0.05, 0)", "distance_to_the_next_conduction_band_of_its_spin_eV": 0.0, "distance_to_the_conduction_bottom_of_the_other_spin_eV": 0.93, "hole_mass_mₑ": 2.2, "hole_masses_by_direction_mₑ": {"along c": 0.92, "along b": 6.7, "along a": 8.2}, "hole_density_of_states_mass_mₑ": 2.2, "effective_density_of_valence_states_at_300_K_per_cm3": 7.9e+19, "valence_top_at": "Γ", "distance_to_the_next_valence_band_of_its_spin_eV": 0.0, "distance_to_the_valence_top_of_the_other_spin_eV": 0.59}, "ground_state": {"method": "r²SCAN+U", "program": "dft", "energy_above_hull_meV_per_atom": 54, "magnetic_order": "ferromagnetic"}, "notes_on_the_results": {"notes": ["HSE06 puts the conduction bottom at Γ, so the electrons' masses may differ from these.", "The gap of these bands, 0.36 eV, is well under HSE06's, 1.54, but HSE06 can overstate the gaps of such compounds, so either may be the nearer.", "The real crystal may be a metal, without these band edges.", "The remaining notes are on the crystal's structure and ground state.", "In our tests on oxides of tetravalent or pentavalent Cr, so narrow a gap in r²SCAN with a U was typically a quarter of HSE06's. So it may be several times too narrow, though the only one that we could set against measurement was too wide."], "on_the_method": {"known_error": "We have no test on magnets or on bands as narrow as its electrons', whose masses depend strongly on the functional and the U, and whose real carriers often hop as small polarons."}}, "run_times": {"this_property": ["r²SCAN+U single point with band energies, 6 runs (22 atoms, 192 k-points, spin-polarised): from 17 s (bands at 1 k-point) to 64 s (bands at 320 k-points) on 16 vCPUs (AMD EPYC), summing to 4.1 min.", "BoltzTraP2, band interpolation and Boltzmann transport (22 atoms, 6 bands, 461 irreducible k-points): 5 s on 4 vCPUs (AMD EPYC).", "Together these used 66 vCPU-minutes."]}}